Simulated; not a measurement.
{"formula": "Ca2PtZn", "space_group": "P2_1/m", "property": "plasma frequency and Fermi velocity", "method": {"name": "r²SCAN", "program": "The DFT code and BoltzTraP2 26.3.1", "known_error": "In our tests on 28 metals, its plasma frequencies missed the measured ones by 13% in the median and were mostly too high, most of all in the magnets Fe and FeSn, at 1.7 and 2.6 times the measured."}, "notes": ["BoltzTraP2 interpolated the bands from 6076 irreducible k-points. The sums over the Fermi surface are at 300 K, without spin–orbit coupling. The plasma frequency is Drude's, unscreened. All electrons are taken to have one mean free path λ, which isn't calculated. Correlations that make electrons heavier are left out."], "values": {"plasma_frequency_eV": 4.27, "rms_fermi_velocity_1e5_m_per_s": 5.68, "resistivity_times_mean_free_path_1e-16_ohm_m2": 16.7, "lowest_plasma_frequency_eV": 3.17, "highest_plasma_frequency_eV": 5.39, "resistivity_times_mean_free_path_along_best_axis_1e-16_ohm_m2": 11.0, "resistivity_times_mean_free_path_along_worst_axis_1e-16_ohm_m2": 25.3}, "structure": {"cell": {"a": 5.827, "b": 4.29, "c": 8.256, "beta": 109.31}, "sites": [["Ca", "2e", 0.1974, 0.25, 0.4224], ["Ca", "2e", 0.7296, 0.25, 0.9343], ["Pt", "2e", 0.1619, 0.25, 0.7806], ["Zn", "2e", 0.6462, 0.25, 0.2798]], "relaxed_in": "r²SCAN", "starting_structure": "a calculated one from the Open Quantum Materials Database"}, "ground_state": {"method": "r²SCAN", "program": "dft", "energy_above_hull_meV_per_atom": 0, "magnetic_order": "none"}, "notes_on_the_results": {"notes": ["The plasma frequency is 5.39 eV along b, 3.94 at 3° from [101] and 3.17 at 17° from [10−1], with a root mean square of 4.27. On their own k-mesh, these sums have 0.53 states per eV and atom at the Fermi level.", "The resistivity times λ is 11.0 × 10⁻¹⁶ Ω m² along b, 20.0 at 9° from [101] and 25.3 at 12° from [10−1], with a harmonic mean of 16.7."]}, "run_times": {"this_property": ["r²SCAN single point with band energies, 13 runs (8 atoms, 240 k-points): from 10 s (bands at 112 k-points) to 36 s (bands at 1,519 k-points) on 16 vCPUs (AMD EPYC), summing to 5.0 min.", "BoltzTraP2, band interpolation and Boltzmann transport, 4 runs (8 atoms, 6 bands): from 6 s (112 irreducible k-points) to 28 s (2,180 irreducible k-points) on 4 vCPUs (AMD EPYC), summing to 51 s.", "BoltzTraP2, band interpolation and Boltzmann transport (8 atoms, 6 bands, 6,076 irreducible k-points): 85 s on 32 vCPUs (Intel Xeon).", "Together these used 2.2 vCPU-hours."]}}